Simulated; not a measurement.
{"formula": "K2PdBr2Cl2", "space_group": "Cmmm", "property": "relaxed structure and formation energy", "method": {"name": "r²SCAN+rVV10", "program": "dft"}, "notes": ["A learned potential took the relaxation's first steps, and DFT finished it. No distortion of lower symmetry was looked for, except any that an order of spins or orbitals brings, so the crystal may be unstable against one.", "The hull is built from a list of measured and predicted phases of these elements, in the same method. Most of those were relaxed by a learned potential and then loosely by DFT, which in a few left the potential's cell as it was.", "In our tests the cohesive energies of 22 transition metals missed by 0.4 eV per atom on average, and a compound carries its elements' errors in proportion.", "The formation energy is relative to bcc K, fcc Pd (ferromagnetic in r²SCAN+rVV10, unlike the real metal; the moments lower that metal by about 10 meV per Pd atom), solid Br₂ and Cl₂ molecules.", "Our list of phases has no other structure of this formula, so none was compared.", "In our tests on compounds of Rh, Ir, Pd, Pt or Au with oxygen or a halogen, the gap in r²SCAN+rVV10 was typically 30 to 50% narrower than HSE06's, which may itself be too wide."], "structure": {"cell": {"a": 9.521, "b": 10.661, "c": 4.12}, "sites": [["K", "4e", 0.25, 0.25, 0], ["Pd", "2c", 0.5, 0, 0.5], ["Br", "4h", 0.2419, 0, 0.5], ["Cl", "4j", 0, 0.2828, 0.5]], "relaxed_in": "r²SCAN+rVV10", "before_relaxation": {"source": "a calculated one, made by putting other elements into a structure from the Materials Project or the Crystallography Open Database and relaxing it with the learned potential PET-OMat", "space_group": "Cmmm", "cell": {"a": 9.848, "b": 10.842, "c": 4.343}, "sites": [["K", "4e", 0.25, 0.25, 0], ["Pd", "2c", 0.5, 0, 0.5], ["Br", "4h", 0.2491, 0, 0.5], ["Cl", "4j", 0, 0.2853, 0.5]]}}, "values": {"formation_energy_eV_per_atom": -1.492, "energy_above_hull_meV_per_atom": 0, "cohesive_energy_eV_per_atom": 3.19, "band_gap_eV": 1.36, "gap_is_direct": true, "least_direct_gap_eV": 1.36, "density_g_per_cm3": 3.3, "volume_Å3_per_atom": 29.87, "magnetic_order": "none", "dimensions_of_bonding": 3, "is_polar": false, "nearest_neighbours_Å": {"Pd–Cl": 2.32, "Pd–Br": 2.46, "K–Cl": 3.17}, "neighbours": {"K": "4 Cl at 3.17 Å and 4 Br at 3.37 Å [KCl₄Br₄ cube]", "Pd": "2 Cl at 2.32 Å and 2 Br at 2.46 Å [PdCl₂Br₂ square]", "Br": "1 Pd at 2.46 Å and 4 K at 3.37 Å", "Cl": "1 Pd at 2.32 Å and 4 K at 3.17 Å"}, "lowest_mixture_of_other_formulas": [{"formula": "K2PdBr4", "space_group": "P4/mmm", "share_of_atoms": 0.5, "formation_energy_eV_per_atom": -1.32, "structure_is_from": "the Materials Project"}, {"formula": "K2PdCl4", "space_group": "P4/mmm", "share_of_atoms": 0.5, "formation_energy_eV_per_atom": -1.659, "structure_is_from": "the Materials Project"}], "energy_above_that_mixture_meV_per_atom": -2}, "notes_on_the_results": {"notes": ["The relaxed crystal is itself among the listed phases, one from OQMD.", "No moments survive from a start with parallel spins.", "The band gap is direct, at the zone-boundary point k = (0, 1, 0). Here k is in the reciprocal axes of the conventional cell."], "on_the_method": {"known_error": "On compounds with a large volume per atom in our tests, it missed measured formation enthalpies by 0.06 eV per atom and volumes by 1.7% on average. Its competing phases and elements may have used any of our builds. Put on one zero, their energies agreed within 0.13 meV per atom in nine of ten, but about one magnetic run in fifty ended in another state."}}, "run_times": {"relaxation_and_ground_state": ["The learned potential PET-MAD, first guess at the structure, which DFT may not use (7 atoms): 15 s on 4 vCPUs (AMD EPYC).", "r²SCAN+rVV10 single point, 2 runs (7 atoms): 14 s (192 k-points) and 15 s (48 k-points, spin-polarised) on 4 vCPUs (Intel Xeon).", "r²SCAN+rVV10 relaxation (7 atoms, 48 k-points, 6 steps): 13 s on 4 vCPUs (Intel Xeon).", "r²SCAN+rVV10 single point with band energies, 2 runs (7 atoms, 48 k-points): 9 s (bands at 4 k-points) and 13 s (bands at 68 k-points) on 4 vCPUs (Intel Xeon).", "Together these used 5.3 vCPU-minutes."]}}